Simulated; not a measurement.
{"formula": "Y10IrAl3", "space_group": "P6_3/mmc", "property": "Mössbauer parameters", "of": {"nucleus": "193Ir"}, "method": {"name": "r²SCAN", "program": "dft", "known_error": "These runs use's own PAW data, which differ from the ground state's."}, "notes": ["Spin–orbit coupling is left out, which can move the gradients at and beside Ir. In our tests it moved some heavy elements' by next to nothing, and Bi's in Bi₂Se₃ by over half."], "structure": {"cell": {"a": 9.643, "c": 9.621}, "sites": [["Y", "2a", 0, 0, 0], ["Y", "6h", 0.541, 0.082, 0.25], ["Y", "12k", 0.2074, 0.4148, 0.0597], ["Ir", "2c", "1/3", "2/3", 0.25], ["Al", "6h", 0.8871, 0.7742, 0.25]], "relaxed_in": "r²SCAN", "starting_structure": "a calculated one from the Materials Cloud three-dimensional crystals database, as copied in the data set Massive Atomic Diversity"}, "values": {"sites": {"Ir": {"isomer_shift_mm_per_s": 2.88, "quadrupole_splitting_mm_per_s": 6.16, "Vzz_1e21_V_per_m2": 40.0, "asymmetry": 0, "Vzz_axis": "along c"}}}, "ground_state": {"method": "r²SCAN", "program": "dft", "energy_above_hull_meV_per_atom": 8, "magnetic_order": "none"}, "notes_on_the_results": {"notes": ["The parameters are for atoms at rest. Velocities are for the γ ray of 73 keV. The splitting has the sign of eQVzz, for the ground level's tabulated quadrupole moment Q of +751 mb (Stone, IAEA, INDC(NDS)-0833, 2021).", "By Löwdin's projections in the DFT code, Ir's d orbitals hold 8.11 electrons, and dxy + dx²−y² − (dxz + dyz)/2 − dz² is −0.02, with z along the axis of Vzz. These counts move charge from anions to cations, so they compare only between sites with like neighbours, and to about 0.03 electron. A positive imbalance makes Vzz more positive, but uneven p orbitals, which aren't counted, often outweigh it.", "The isomer shift is against Ir metal, from the density at the nucleus by a straight line that is fitted to the measured shifts of 7 sites. So few sites make the known error itself unsure, and five of them are complex ions, which we calculated in salts of our own choice."]}, "run_times": {"this_property": ["r²SCAN single point with electric field gradients (28 atoms, 162 k-points): 1.8 min on 4 vCPUs (Intel Xeon).", "r²SCAN single point with electric field gradients on a coarser k-mesh as a check (28 atoms, 5×5×5 k-mesh): 42 s on 4 vCPUs (Intel Xeon).", "r²SCAN single point (28 atoms, 5×5×5 k-mesh): 17 s on 16 vCPUs (AMD EPYC).", "Together these used 15 vCPU-minutes."]}}